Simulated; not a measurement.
{"formula": "MnCoRhGe", "space_group": "F-43m", "property": "plasma frequency and Fermi velocity", "method": {"name": "r²SCAN", "program": "The DFT code and BoltzTraP2 26.3.1", "known_error": "In our tests on 28 metals, its plasma frequencies missed the measured ones by 13% in the median and were mostly too high, most of all in the magnets Fe and FeSn, at 1.7 and 2.6 times the measured."}, "notes": ["BoltzTraP2 interpolated the bands from 145 irreducible k-points. The sums over the Fermi surface are at 300 K, without spin–orbit coupling. The plasma frequency is Drude's, unscreened. All electrons are taken to have one mean free path λ, which isn't calculated. Correlations that make electrons heavier are left out.", "These are the figures of the magnetic order that is given, and can change much with that order.", "The remaining notes are on the crystal's structure and ground state.", "r²SCAN puts the magnetic metals Cr, Fe and Co too low in energy beside many of their compounds, so one that has been made can seem unstable, most of all where that element is among its competing phases.", "r²SCAN can give a metal moments that are too large, or that the real one lacks, and can choose the wrong order."], "structure": {"cell": {"a": 5.894}, "sites": [["Mn", "4a", 0, 0, 0], ["Co", "4c", 0.25, 0.25, 0.25], ["Rh", "4d", 0.75, 0.75, 0.75], ["Ge", "4b", 0.5, 0.5, 0.5]], "relaxed_in": "r²SCAN", "starting_structure": "a calculated one from the Materials Cloud three-dimensional crystals database, as copied in the data set Massive Atomic Diversity"}, "values": {"plasma_frequency_eV": 5.04, "rms_fermi_velocity_1e5_m_per_s": 6.83, "resistivity_times_mean_free_path_1e-16_ohm_m2": 13.6, "spin_polarisation_of_current_percent": 92}, "ground_state": {"method": "r²SCAN", "program": "dft", "energy_above_hull_meV_per_atom": 24, "magnetic_order": "ferromagnetic"}, "notes_on_the_results": {"notes": ["The mean plasma frequency is 4.93 eV for the majority spin and 1.03 eV for the minority spin, which add in squares. In these sums the two spins have 0.23 and 0.04 states per eV and atom, with root-mean-square velocities of 7.19 and 3.78 × 10⁵ m/s. With one relaxation time, the current's spin polarisation is 92%, in favour of the majority spin.", "The remaining notes are on the crystal's structure and ground state.", "The crystal lies 24 meV per atom above another structure of this formula, one from our own calculations in space group P4/nmm."]}, "run_times": {"this_property": ["r²SCAN single point with band energies, 3 runs (4 atoms, 16×16×16 k-mesh, spin-polarised): from 25 s (bands at 145 k-points) to 35 s (bands at 320 k-points) on 4 vCPUs (AMD EPYC), summing to 86 s.", "BoltzTraP2, band interpolation and Boltzmann transport, 2 runs (4 atoms, 6 bands): 11 s (56 irreducible k-points) and 11 s (145 irreducible k-points) on 4 vCPUs (AMD EPYC).", "Together these used 7.2 vCPU-minutes."]}}